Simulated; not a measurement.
{"formula": "HgGa2S4", "space_group": "I-4", "property": "surface energy and band edges", "of": {"face": "(1 0 0)", "termination": "half a plane of S, with half a plane of S at 0.24 Å and HgGa2 at 1.51 Å beneath it as cut"}, "method": {"name": "r²SCAN on a slab, with HSE06 for the band edges that are marked so", "program": "dft", "known_error": "In our tests on ten faces, ionisation energies were on average 0.4 eV off in HSE06 and 0.8 in r²SCAN, and up to 1.1 and 1.7 too low (MgO), and seven faces' affinities 0.3 and 0.4 eV off on average, and up to 0.9 and 1.2; the surface energy is untested."}, "notes": ["The band edges are the crystal's own, and leave out the face's states in the gap.", "The cut isn't flat, but goes round some atoms.", "The cut breaks 3.5 Ga–S (2.29 Å) and 3.5 Hg–S (2.56 Å) bonds per nm², for the two new faces together.", "The slab is bare and stoichiometric. A learned potential (PET-OMat) chose its cut and starting positions, from which r²SCAN relaxed it, with its middle held. A reconstruction may have been missed.", "The values leave out spin–orbit coupling.", "The remaining notes are on the crystal's structure and ground state.", "The gap in r²SCAN is typically 20 to 30% too narrow, by our tests."], "caution": "The crystal's structure or ground state is in some doubt; see the notes after the results.", "values": {"surface_energy_J_per_m2": 0.47, "ionisation_energy_eV": 7.14, "electron_affinity_eV": 5.09, "ionisation_energy_hse06_eV": 7.54, "electron_affinity_hse06_eV": 4.88, "gap_at_face_eV": 1.51, "filled_surface_states_above_valence_top_eV": 0.55, "tensile_surface_stress_averaged_over_directions_N_per_m": -0.2, "outer_atoms_move_out_from_slab_middle_A": {"S": 0.1}}, "structure": {"cell": {"a": 5.588, "c": 10.26}, "sites": [["Hg", "2a", 0, 0, 0], ["Ga", "2b", 0, 0, 0.5], ["Ga", "2c", 0, 0.5, 0.25], ["S", "8g", 0.2306, 0.2269, 0.6365]], "relaxed_in": "r²SCAN", "starting_structure": "a measured one from the Crystallography Open Database", "slab": {"atoms": 42, "thickness_A": 16.8, "surface_cell": {"a": 5.59, "b": 10.26, "gamma": 90.0}}}, "ground_state": {"method": "r²SCAN", "program": "dft", "energy_above_hull_meV_per_atom": 0, "magnetic_order": "none"}, "notes_on_the_results": {"notes": ["The remaining notes are on the crystal's structure and ground state.", "Learned potentials relaxed some other structures of this formula and put them higher, and DFT didn't calculate them, so one may still be lower."]}, "run_times": {"this_property": ["The learned potential PET-OMat, first guess at the structure, which DFT may not use (7 atoms): 12 s on 4 vCPUs (AMD EPYC).", "The learned potential PET-OMat, screening and relaxations of candidate slabs, 4 runs (at most 128 atoms): from 66 s (1 face) to 7.8 min (13 faces) on 16 vCPUs (AMD EPYC), summing to 12 min.", "r²SCAN single point, 14 runs: from 15 s (35 atoms, 16 k-points, cell with vacuum) to 2.0 min (42 atoms, 81 k-points, cell with vacuum) on 16 vCPUs (AMD EPYC), summing to 12 min.", "r²SCAN single point, 7 runs: from 9 s (7 atoms, 112 k-points) to 42 s (28 atoms, 8 k-points, cell with vacuum) on 4 vCPUs (AMD EPYC), summing to 2.2 min.", "r²SCAN relaxation in a fixed cell, 4 runs (6 k-points, cell with vacuum): from 18 s (28 atoms, 5 steps) to 2.2 min (84 atoms, 9 steps) on 16 vCPUs (AMD EPYC), summing to 3.8 min.", "r²SCAN single point with band energies, 2 runs (cell with vacuum): 45 s (42 atoms, 8 k-points, bands at 18 k-points) and 1.9 min (84 atoms, 6 k-points, bands at 14 k-points) on 16 vCPUs (AMD EPYC).", "r²SCAN single point with band energies (7 atoms, 4×4×4 k-mesh, bands at 1 k-point): 6 s on 4 vCPUs (AMD EPYC).", "HSE06 single point with band energies (7 atoms, 4×4×4 k-mesh, bands at 1 k-point): 31 s on 16 vCPUs (Intel Xeon).", "HSE06 single point (28 atoms, 6 k-points, cell with vacuum): 49 s on 16 vCPUs (AMD EPYC).", "Together these used 8.6 vCPU-hours.", "These runs were for 6 cuts of its faces together."]}}